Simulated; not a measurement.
{"formula": "Pd7ZnSb2As2", "space_group": "I4/mmm", "property": "Bader charges", "method": {"name": "r²SCAN, with Bader's analysis of the density", "program": "our DFT code", "known_error": "In our tests on over 100 crystals, our DFT code's and VASP's mean charges of an element differed by 0.01 e in the median, and by about 0.3 e at most, in perchlorates, where our DFT code's match a calculation with all the electrons."}, "notes": ["Sites are numbered by element in the order of the structure's list, and are given only where an element's atoms differ by 0.05 e or more.", "A Bader charge is not an oxidation state: in a salt it's usually smaller, and in an alloy it also counts how the atoms share the space.", "Our own script averages the atoms' charges, and gives any maximum of the density on a bond between two like atoms of a non-metal or metalloid to those atoms.", "Electrons between the atoms, as in an electride, count as an atom's unless the density has a maximum there.", "The values leave out spin–orbit coupling."], "values": {"mean_charges_e": {"Pd": -0.25, "Zn": 0.56, "Sb": 0.42, "As": 0.17}, "charges_of_unlike_sites_e": {"Pd1": -0.29, "Pd2": -0.4, "Pd3": -0.16}, "mean_basin_volumes_Å3": {"Pd": 17.7, "Zn": 11.5, "Sb": 24.4, "As": 20.5}}, "structure": {"cell": {"a": 3.874, "c": 30.053}, "sites": [["Pd", "2a", 0, 0, 0], ["Pd", "4e", 0, 0, 0.1976], ["Pd", "8g", 0, 0.5, 0.0661], ["Zn", "2b", 0, 0, 0.5], ["Sb", "4e", 0, 0, 0.2869], ["As", "4e", 0, 0, 0.1154]], "relaxed_in": "r²SCAN", "starting_structure": "a calculated one from the Alexandria database"}, "ground_state": {"method": "r²SCAN", "program": "our DFT code", "energy_above_hull_meV_per_atom": 99, "magnetic_order": "none"}, "run_times": {"this_property": ["Our DFT code, r²SCAN single point with Bader charges (12 atoms, 400 k-points): 35 s on 4 vCPUs (Intel Xeon)."]}}